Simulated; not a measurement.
{"formula": "SrB6", "space_group": "Pm-3m", "property": "the band gap in LAK, TASK, mTASK or HLE17, semilocal stand-ins for a hybrid", "method": {"name": "a meta-GGA made for gaps, starting from the crystal as relaxed in r²SCAN", "program": "VASP 6.6.1", "settings": {"functional": "mTASK"}, "run_in": "mTASK", "in_general": "Each meta-GGA is self-consistent on the ground state's structure and magnetic order, without spin–orbit coupling. Against measured gaps, our mean signed errors for s–p semiconductors and for insulators over 4.5 eV were: TASK +0.1 and −0.5 eV, mTASK +0.4 and +0.5, LAK −0.2 and −2.4, HLE17 −0.3 and −1.7, and r²SCAN −0.6 and −2.5. All were low for oxides with empty d shells, and TASK averaged −0.7 in oxides and fluorides. VASP gives the levels, and our own scripts find the band edges. Any check in GPAW calls Libxc through a wrapper of our own for LAK and HLE17, and makes some of its PAW files afresh."}, "values": {"band_gap_in_mTASK_in_eV": 0.33, "excess_of_the_least_direct_gap_over_the_band_gap_in_mTASK_in_eV": 0}, "structure": {"cell": {"a": 4.189}, "sites": [["Sr", "1a", 0, 0, 0], ["B", "6f", 0.2035, 0.5, 0.5]], "relaxed_in": "r²SCAN", "starting_structure": "a measured one from the Crystallography Open Database"}, "notes_on_the_results": {"notes": ["Band gap in mTASK, by VASP, on the structure that r²SCAN gave: 0.33 eV, direct, at X.", "Band gap in r²SCAN itself, by our DFT code in the ground state: none, or under 0.05 eV, as the valence and conduction bands touch or nearly do. Both edges are at X. The bands cross or nearly do, for instance at X."]}, "run_times": {"this_calculation": ["VASP, mTASK ground state and band-edge search (7 atoms, 256 k-points): 41 s on 16 vCPUs (AMD EPYC)."]}}